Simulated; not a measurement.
{"material": "A free film of monoclinic (P2₁/c) Hf0.5Zr0.5O2 with (100) faces, 6 layers of cations thick, at its crystal's own lattice, with 1 × (O replaced by NH) on each face of the cell", "series": ["A free film of monoclinic (P2₁/c) Hf0.5Zr0.5O2 with (100) faces, 6 layers of cations thick, at its crystal's own lattice, with both faces ended alike. What changes is the ending.", "A free film of Hf0.5Zr0.5O2 with faces that come from the fluorite cube's {100}, 6 layers of cations thick, at its crystal's own lattice, with 1 × (O replaced by NH) on each face of the cell. What changes is the phase and its face.", "A free film of a compound in the phase monoclinic (P2₁/c) with (100) faces, 6 layers of cations thick, at its crystal's own lattice, with 1 × (O replaced by NH) on each face of the cell. What changes is the compound.", "A free film of monoclinic (P2₁/c) Hf0.5Zr0.5O2 with (100) faces, 6 layers of cations thick, at its crystal's own lattice, with n × (O replaced by NH) on each face of the cell. What changes is the number n."], "method": "Plane-wave PAW DFT in VASP 6.6.1, with static nuclei and a 600 eV cutoff, on a neutral periodic film of Hf6Zr6O22N2H2 with 14 Å of vacuum and a dipole correction. It was cut from the crystal's r²SCAN+rVV10 structure (indexed on a cell of 5.107, 5.209 and 5.268 Å at 90.0°, 99.2° and 90.0°), with a face of 5.209 × 5.268 Å at 90.0°. Hf and Zr fill alternate planes, which cross the film. Energies are on a 2×2 k-mesh that is shifted off Γ. Levels are on a 2×2 one with Γ, which can miss a band's edge, and so are HSE06's energies, as differences from r²SCAN+rVV10's. One-shot HSE06 is HSE06's energy and levels on r²SCAN+rVV10's orbitals, without self-consistency. There is no vibrational energy, substrate or electrode. The learned potential PET-MAD, with an electrostatic term of ours, relaxed 436 arrangements of a face on 1 cut of the crystal, with the inside held, and then 43 whole films. It also relaxed 9 starts made from the forms that like films take at another thickness or strain, in a smaller cell or in a like compound, or from its own with Hf and Zr exchanged. With steps from PET-MAD, r²SCAN+rVV10 relaxed 8 structures, and this is the lowest that keeps the phase. The others ended +0.00, +0.00, +0.07, +0.15, +0.31, +0.31 and +0.31 eV from it. No larger cell was searched, and no other phase unless this film or a like one fell into it. Every atom was free, with no symmetry. The other functionals' values are single points on that structure and on its crystal's. By our own marks, a film keeps its phase if at most a twentieth of its middle layers' bonds break, as few are new, and as vectors they lie within 0.42 Å of the crystal's on average. A bond that moves by over 1.2 Å counts as broken.", "known_errors": ["We have no measured energy for this sort of ending.", "The crystals' ionisation energies in HSE06, one-shot or self-consistent, against 9 from photoemission on oxides and GaN: 7% off on average (our mark is 10%), and 3 are too large in size; the changes between them are 71% off (mark 50%), and 24 of 27 go the right way. This missed our marks.", "A search with twice the effort, from another seed, found a lower form, by over 0.02 J/m², in 3 of 34 films with an ending or moved ions that keep their phase. The largest gain was 0.09 J/m², or 8% of their mean surface energy.", "The records give the forms so found, but a film with no such start may have missed as much.", "With hydrogen on the faces, the levels depend on which of several nearly tied arrangements is lowest. In 33 of our first 94 watered films with several forms, those within 0.1 eV of each other differed by over 0.5 eV in the vacuum's step, and by up to 1.9 eV, or 30% of an ionisation energy.", "In PBEsol, Quantum ESPRESSO's energies for each area differ from VASP's by 1.1% on average, in 82 of our bare films.", "On average over the 306 of our bare Hf0.5Zr0.5O2 films that had both, one-shot HSE06 differs from self-consistent HSE06 by 0.2% in the energy for each area, +0.05 eV (+0.6%) in the ionisation energy and +0.13 eV (+2.4%) in the gap."], "thickness_at_the_crystal's_density_nm": 1.51, "r²SCAN+rVV10_phase": "Of the 40 bonds that its middle has as cut, it has broken 0, and it has made 0 new. As vectors they lie 0.03 Å from the crystal's. The coordination there is 6.8. So it keeps its phase.", "energies": {"about": "The film's energy over that of its crystal and the gases, for the area of its two faces, so it's their mean. The cell takes up 2 NH3 and gives off 2 H2O, as free molecules at 0 K.", "surface_energy_J_per_m2": {"r²SCAN+rVV10": 2.742, "r²SCAN": 2.535, "PBEsol": 2.277, "LDA": 2.477, "one-shot HSE06": 2.325, "HSE06": 2.323, "spread_as_percent_of_the_main_value": 17}, "the_compound's_usual_phase": "monoclinic (P2₁/c)", "the_film's_energy_over_that_phase's_crystal_and_the_gases_meV_per_cation": {"r²SCAN+rVV10": 782.8, "r²SCAN": 723.8, "PBEsol": 650.1, "LDA": 707.0, "one-shot HSE06": 663.8, "HSE06": 663.0}, "coverage": "3.64 × (O replaced by NH) per nm²", "energy_of_the_change_from_the_bare_film_eV": {"for": "each (O replaced by NH)", "r²SCAN+rVV10": 1.162, "r²SCAN": 1.199, "PBEsol": 0.994, "LDA": 0.958, "one-shot HSE06": 1.041, "HSE06": 1.042, "methods_agree_on_the_sign": "yes"}}, "r²SCAN+rVV10_stress": {"about": "The film's stress beyond its crystal's, as the mean of its two faces. It's positive where a face would shrink, and x is along the cell's first axis.", "surface_stress_N_per_m": {"xx": -0.53, "yy": -2.1, "xy": 0.0}}, "levels_eV": {"the_top's_vacuum_over_the_bottom's": {"r²SCAN+rVV10": -0.02, "r²SCAN": -0.02, "PBEsol": -0.02, "LDA": -0.02, "HSE06": -0.01}, "about_the_edges": "Against the vacuum beside each face. The film's own edges are its last filled and first empty levels, wherever in the film they lie. The crystal's edges are those of the bulk, placed by the mean potential at the middle layers' cations, so they leave out surface states and confinement.", "the_film's_own_edges": {"r²SCAN+rVV10": {"top": {"ionisation_energy": 6.2, "electron_affinity": 2.02}, "bottom": {"ionisation_energy": 6.21, "electron_affinity": 2.03}, "gap": 4.18}, "one-shot HSE06": {"top": {"ionisation_energy": 6.84, "electron_affinity": 1.59}, "bottom": {"ionisation_energy": 6.86, "electron_affinity": 1.61}, "gap": 5.25}, "HSE06": {"top": {"ionisation_energy": 6.8, "electron_affinity": 1.66}, "bottom": {"ionisation_energy": 6.82, "electron_affinity": 1.67}, "gap": 5.15}}, "the_crystal's_edges": {"r²SCAN+rVV10": {"top": {"ionisation_energy": 6.34, "electron_affinity": 2.07}, "bottom": {"ionisation_energy": 6.35, "electron_affinity": 2.09}, "gap": 4.27}, "one-shot HSE06": {"top": {"ionisation_energy": 7.07, "electron_affinity": 1.62}, "bottom": {"ionisation_energy": 7.09, "electron_affinity": 1.64}, "gap": 5.45}, "HSE06": {"top": {"ionisation_energy": 7.02, "electron_affinity": 1.66}, "bottom": {"ionisation_energy": 7.03, "electron_affinity": 1.68}, "gap": 5.35}}, "change_in_the_crystal's_ionisation_energy_from_the_bare_film_as_the_faces'_mean": {"r²SCAN+rVV10": -1.48, "one-shot HSE06": -1.48, "HSE06": -1.55, "methods_agree_on_the_sign": "yes"}}, "r²SCAN+rVV10_structure": {"about": "Coordinations are Hoppe's effective ones, with their weighted bond lengths. An anion's charge is Bader's, with its hydrogens'. A face's anions are those down to 1.2 Å under its outer layer of cations.", "space_group_within_0.05_A": "P2_1", "its_cut_leaves_two_like_faces": true, "the_crystal": {"coordination": 6.7, "bond_A": 2.134, "bader_charge_e": 2.66, "anions": ["4 O on 3 cations at 2.09 Å, -1.31 e", "4 O on 4 cations at 2.20 Å, -1.36 e"]}, "layers_of_cations_from_the_top": {"coordination": [5.6, 6.6, 6.8, 6.8, 6.6, 5.6], "bond_A": [2.097, 2.14, 2.136, 2.136, 2.14, 2.097], "bader_charge_e": [2.52, 2.61, 2.66, 2.66, 2.61, 2.52]}, "spacings_between_them_A": [2.131, 2.784, 2.246, 2.784, 2.131], "their_changes_from_the_crystal's_percent": [-5.3, -0.2, -0.2, -0.2, -5.3], "each_face's_anions_and_any_foreign_ones_inside": {"top": ["1 O on 2 cations at 1.99 Å, -1.24 e", "2 O on 4 cations at 2.23 Å, -1.38 e", "1 OH on 2 cations at 2.15 Å, -0.69 e"], "bottom": ["1 O on 2 cations at 1.99 Å, -1.24 e", "2 O on 4 cations at 2.23 Å, -1.38 e", "1 OH on 2 cations at 2.15 Å, -0.70 e"], "inside": ["2 N on 4 cations at 2.11 Å, -1.63 e"]}, "cell_A": [[5.209, 0.0, 0.0], [0.0, 5.268, 0.0], [0.0, 0.0, 30.1]], "fractional_positions": {"H": "0.6409 0.6104 0.7677; 0.1403 0.1835 0.2323", "O": "0.7045 0.5181 0.7425; 0.7536 0.0090 0.7418; 0.2468 0.0034 0.6813; 0.2445 0.4983 0.6785; 0.7586 0.4828 0.6589; 0.1551 0.8972 0.5973; 0.3494 0.3883 0.5962; 0.8504 0.2541 0.5707; 0.6538 0.7464 0.5701; 0.2630 0.1597 0.5090; 0.2446 0.6567 0.5088; 0.7445 0.1385 0.4910; 0.7630 0.6356 0.4908; 0.1536 0.0487 0.4297; 0.3502 0.5411 0.4291; 0.8494 0.4067 0.4036; 0.6553 0.8978 0.4026; 0.2586 0.3123 0.3409; 0.7445 0.2967 0.3213; 0.7467 0.7917 0.3186; 0.2529 0.7866 0.2580; 0.2049 0.2774 0.2572", "Zr": "0.9320 0.7677 0.7007; 0.4559 0.7341 0.6295; 0.9605 0.9048 0.5374; 0.4605 0.8905 0.4624; 0.9558 0.0609 0.3703; 0.4318 0.0275 0.2991", "Hf": "0.5553 0.2271 0.7004; 0.0406 0.2382 0.6299; 0.5448 0.4046 0.5371; 0.0447 0.3906 0.4628; 0.5405 0.5569 0.3699; 0.0552 0.5680 0.2995", "N": "0.7390 0.9877 0.6557; 0.2389 0.8074 0.3442"}}, "run_times": ["a crystal's r²SCAN+rVV10 relaxation in VASP, with steps from PET-MAD (12 atoms): 255 s on 16 vCPUs (AMD EPYC).", "a search of the faces with the learned potential PET-MAD, 5 runs (36 to 38 atoms): 131 to 196 s each on 16 vCPUs (AMD EPYC, Intel Xeon).", "a film's r²SCAN+rVV10 relaxation in VASP, with steps from PET-MAD, 11 runs (36 to 38 atoms): 414 to 2,232 s each on 16 vCPUs (AMD EPYC, Intel Xeon).", "relaxations with the learned potential PET-MAD, 4 runs (36 to 38 atoms): 20 to 57 s each on 8 vCPUs (AMD EPYC, Intel Xeon).", "a film's single points in VASP, in r²SCAN+rVV10, r²SCAN, PBEsol and the LDA, with Bader's charges by critic2, 2 runs (36 to 38 atoms): 462 to 916 s each on 16 vCPUs (AMD EPYC, Intel Xeon).", "a film's one-shot HSE06 single point in VASP, after one in r²SCAN+rVV10, 2 runs (36 to 38 atoms): 384 to 462 s each on 16 vCPUs (AMD EPYC).", "a film's HSE06 single point in VASP, after one in r²SCAN+rVV10, 2 runs (36 to 38 atoms): 1,714 to 2,430 s each on 32 vCPUs (AMD EPYC, Intel Xeon).", "a crystal's single points in VASP, in r²SCAN+rVV10, r²SCAN, PBEsol and the LDA, with Bader's charges by critic2 (12 atoms): 189 s on 8 vCPUs (AMD EPYC).", "a crystal's one-shot HSE06 single point in VASP, after one in r²SCAN+rVV10, 2 runs (12 atoms): 116 to 210 s each on 8 vCPUs (AMD EPYC).", "a crystal's HSE06 single point in VASP, after one in r²SCAN+rVV10 (12 atoms): 523 s on 16 vCPUs (Intel Xeon).", "a crystal's single points in VASP, in r²SCAN+rVV10, r²SCAN, PBEsol and the LDA, with Bader's charges by critic2 (12 atoms): 322 s on 16 vCPUs (AMD EPYC).", "a crystal's HSE06 single point in VASP, after one in r²SCAN+rVV10 (12 atoms): 929 s on 32 vCPUs (AMD EPYC).", "a molecule's r²SCAN+rVV10 relaxation in VASP, and its single points in the other functionals, 2 runs (3 to 4 atoms): 344 to 457 s each on 16 vCPUs (AMD EPYC, Intel Xeon)."]}